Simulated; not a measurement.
{"formula": "Pd2In3", "space_group": "P-3m1", "property": "surface energy and work function", "of": {"face": "(0 0 0 1)", "termination": "In, with Pd at 1.14 Å beneath it as cut"}, "method": {"name": "r²SCAN on a slab", "program": "dft", "known_error": "In our r²SCAN tests, work functions were 0.2 eV too low on average and up to 0.7 (37 faces of 16 crystals), and five elements' mean surface energies within 21% of measurement; compounds' are untested."}, "notes": ["The surface stress is rough: in our test on one face of a metal, it went from 0.8 to 1.9 N/m with the mesh and the thickness.", "The cut breaks 16.6 In–In (3.08 Å) and 11.1 Pd–In (2.74 Å) bonds per nm², for the two new faces together.", "The slab is bare and stoichiometric. A learned potential (PET-OMat) chose its cut and starting positions, from which r²SCAN relaxed it. A reconstruction may have been missed, and no other thickness was tried."], "structure": {"cell": {"a": 4.562, "c": 5.537}, "sites": [["Pd", "2d", "1/3", "2/3", 0.1493], ["In", "1a", 0, 0, 0], ["In", "2d", "1/3", "2/3", 0.6445]], "relaxed_in": "r²SCAN", "starting_structure": "a calculated one from the Materials Project", "slab": {"atoms": 15, "thickness_A": 16.6, "surface_cell": {"a": 4.56, "b": 4.56, "gamma": 120.0}}}, "values": {"surface_energy_J_per_m2": 1.06, "work_function_eV": 4.21, "tensile_surface_stress_averaged_over_directions_N_per_m": 1.4, "outer_atoms_move_out_from_slab_middle_A": {"In": -0.04}}, "ground_state": {"method": "r²SCAN", "program": "dft", "energy_above_hull_meV_per_atom": 0, "magnetic_order": "none"}, "run_times": {"this_property": ["The learned potential PET-OMat, first guess at the structure, which DFT may not use (5 atoms): 6 s on 4 vCPUs (AMD EPYC).", "The learned potential PET-OMat, screening and relaxations of candidate slabs, 3 runs (at most 112 atoms): from 23 s (1 face) to 1.9 min (12 faces) on 16 vCPUs, summing to 2.9 min.", "r²SCAN relaxation in a fixed cell, 4 runs (cell with vacuum): from 16 s (15 atoms, 64 k-points, 4 steps) to 3.4 min (40 atoms, 28 k-points, 4 steps) on 16 vCPUs (AMD EPYC), summing to 7.6 min.", "r²SCAN single point, 4 runs: from 35 s (20 atoms, 120 k-points, cell with vacuum) to 1.9 min (40 atoms, 60 k-points, cell with vacuum) on 16 vCPUs (AMD EPYC), summing to 3.8 min.", "r²SCAN single point, 4 runs: from 8 s (5 atoms, 12×12×12 k-mesh) to 3.5 min (5 atoms, 3,024 k-points) on 4 vCPUs (AMD EPYC), summing to 6.8 min.", "Together these used 4.3 vCPU-hours.", "These runs were for 4 cuts of its faces together."]}}